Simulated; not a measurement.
{"formula": "Hg2CdSeS2", "space_group": "Cmc2_1", "property": "Seebeck coefficient against doping and temperature", "of": {"carriers": "holes"}, "method": {"name": "Boltzmann equation at a constant relaxation time, on r²SCAN's bands with spin–orbit coupling and without rVV10", "program": "The DFT code and BoltzTraP2 26.3.1", "known_error": "In our tests on 18 doped crystals with gaps under 1 eV in r²SCAN, it missed 76 measured coefficients by 24 μV/K in the median, and nine in ten by under 100."}, "notes": ["BoltzTraP2 interpolated the bands from 105 k-points that symmetry leaves distinct, and misses further points near the edges by about 2 meV.", "The undoped values hang on the gap, and the coefficient above all on the assumption that electrons and holes have the same relaxation time. At 300 K they hold only for a perfect crystal, since a real one's defects can outnumber so few carriers.", "Each mass is that of one parabolic band with as many holes and the same conductivity or Seebeck coefficient. Those are of the holes alone, and count the undoped crystal's own among them.", "The values without an axis are for grains of all orientations side by side.", "While one sign of carrier conducts, the coefficient depends on how the relaxation time changes with energy, and not on its length. The second set of values has scattering in proportion to the density of states, which in doped crystals missed measurements by more, nearly always falling short, and sometimes had the wrong sign.", "Doping only moves the Fermi level in the static crystal's bands, which is crude at 10²¹ per cm³. Phonon drag and polarons are left out, and whether the crystal can be so doped or so heated isn't calculated."], "caution": "Some of these results are doubtful; see the notes after them.", "values": {"net_doping_per_cm3": [1e+18, 1e+19, 1e+20, 1e+21], "seebeck_coefficient_microvolt_per_K": {"300 K": [533, 344, 173, 58], "600 K": [-117, 389, 265, 107], "900 K": [-128, 66, 307, 142]}, "seebeck_coefficient_with_scattering_by_density_of_states_microvolt_per_K": {"300 K": [43, 238, 107, 36], "600 K": [-222, -329, 105, 70], "900 K": [-120, -184, -202, 84]}, "seebeck_coefficient_by_axis_microvolt_per_K": {"a": {"300 K": [544, 354, 176, 57], "600 K": [-111, 393, 266, 107], "900 K": [-124, 76, 308, 142]}, "b": {"300 K": [512, 324, 163, 56], "600 K": [-107, 383, 257, 104], "900 K": [-124, 71, 301, 138]}, "c": {"300 K": [552, 362, 184, 60], "600 K": [-133, 392, 274, 109], "900 K": [-135, 52, 312, 144]}}, "conductivity_over_relaxation_time_1e18_per_ohm_m_s": {"300 K": [0.026, 0.26, 2.5, 24], "600 K": [0.17, 0.27, 2.5, 24], "900 K": [0.91, 0.62, 2.5, 24]}, "conductivity_over_relaxation_time_by_axis_1e18_per_ohm_m_s": {"a": {"300 K": [0.025, 0.24, 2.5, 24], "600 K": [0.16, 0.27, 2.5, 24], "900 K": [0.86, 0.6, 2.5, 24]}, "b": {"300 K": [0.032, 0.31, 2.8, 25], "600 K": [0.17, 0.29, 2.6, 24], "900 K": [0.91, 0.63, 2.6, 24]}, "c": {"300 K": [0.021, 0.21, 2.2, 25], "600 K": [0.17, 0.25, 2.3, 24], "900 K": [0.94, 0.62, 2.4, 24]}}, "undoped_seebeck_coefficient_microvolt_per_K": {"300 K": -399, "600 K": -195, "900 K": -137}, "undoped_seebeck_coefficient_with_scattering_by_density_of_states_microvolt_per_K": {"300 K": -397, "600 K": -172, "900 K": -111}, "undoped_seebeck_coefficient_by_axis_microvolt_per_K": {"a": {"300 K": -399, "600 K": -192, "900 K": -134}, "b": {"300 K": -386, "600 K": -190, "900 K": -134}, "c": {"300 K": -412, "600 K": -202, "900 K": -143}}, "undoped_conductivity_over_relaxation_time_1e18_per_ohm_m_s": {"300 K": 0.0074, "600 K": 0.27, "900 K": 1.0}, "undoped_conductivity_over_relaxation_time_by_axis_1e18_per_ohm_m_s": {"a": {"300 K": 0.0071, "600 K": 0.25, "900 K": 0.95}, "b": {"300 K": 0.0077, "600 K": 0.27, "900 K": 1.0}, "c": {"300 K": 0.0075, "600 K": 0.27, "900 K": 1.0}}, "undoped_carriers_of_each_sign_per_cm3": {"300 K": 1.3e+16, "600 K": 6.3e+17, "900 K": 3.1e+18}, "fermi_level_below_the_valence_band_top_eV": {"300 K": [-0.09, -0.03, 0.05, 0.22], "600 K": [-0.23, -0.12, 0.01, 0.21], "900 K": [-0.32, -0.24, -0.06, 0.19]}, "conductivity_mass_in_electron_masses": {"300 K": [1.1, 1.1, 1.1, 1.2], "600 K": [1.1, 1.1, 1.1, 1.2], "900 K": [1.2, 1.2, 1.2, 1.2]}, "seebeck_mass_in_electron_masses": {"300 K": [1.4, 1.4, 1.6, 2.0], "600 K": [1.7, 1.7, 1.8, 1.9], "900 K": [1.8, 1.8, 1.8, 1.9]}, "highest_power_factor_over_relaxation_time_1e10_W_per_m_K2_s": {"300 K": 9.0, "600 K": 28, "900 K": 48}, "doping_at_that_power_factor_per_cm3": {"300 K": 4e+20, "600 K": 8e+20, "900 K": 1e+21}, "seebeck_coefficient_at_that_power_factor_microvolt_per_K": {"300 K": 98, "600 K": 120, "900 K": 142}, "with_a_coefficient_of_at_least_100_microvolt_per_K": {"highest_power_factor_over_relaxation_time_1e10_W_per_m_K2_s": {"300 K": 9.0}, "doping_at_that_power_factor_per_cm3": {"300 K": 4e+20}, "seebeck_coefficient_at_that_power_factor_microvolt_per_K": {"300 K": 102}}, "gap_of_these_bands_eV": 0.27}, "structure": {"cell": {"a": 12.642, "b": 7.3, "c": 6.891}, "sites": [["Hg", "8b", 0.1714, 0.1621, 0], ["Cd", "4a", 0, 0.3235, 0.4831], ["Se", "4a", 0, 0.3321, 0.8667], ["S", "8b", 0.1674, 0.1657, 0.371]], "relaxed_in": "r²SCAN+rVV10", "starting_structure": "a calculated one from the Alexandria database"}, "ground_state": {"method": "r²SCAN+rVV10", "program": "dft", "energy_above_hull_meV_per_atom": 43, "magnetic_order": "none"}, "notes_on_the_results": {"notes": ["The undoped crystal's own electrons and holes change the coefficient by 10 μV/K or more up to 10¹⁹ per cm³ at 600 K and up to 10²⁰ at 900 K, and the second set's often at heavier doping and lower temperature too. Those values, of which some even have their sign reversed, hang on the gap, and on giving electrons and holes the same relaxation time. r²SCAN usually makes a gap too narrow. HSE06 gives these bands a gap of 0.79 eV.", "The bands have a gap of 0.27 eV, against a gap of 0.29 eV without spin–orbit coupling.", "Within 0.3 eV of their top, the valence bands have maxima at Γ (one valley), at Γ (one valley, 0.03 eV lower) and at Γ (one valley, in one spin–orbit branch, 0.09 eV lower). Where the coupling parts the spins, a valley that is named for a point may lie beside it.", "The highest power factor is sought among the dopings of 10¹⁷ to 10²¹ per cm³ that give the coefficient the carriers' own sign, and leave the Fermi level within 0.5 eV of the gap. At 900 K it is still rising at one of those limits. At 300 K its coefficient is under 100 μV/K in size, so the carriers' own conduction of heat would leave a poor thermoelectric.", "The remaining notes are on the crystal's structure and ground state.", "In r²SCAN+rVV10, a gap as narrow as this crystal's is often half the real one, or less."]}, "run_times": {"this_property": ["r²SCAN single point, 2 runs (12 atoms): 15 s (36 k-points) and 36 s (120 k-points) on 4 vCPUs (AMD EPYC).", "r²SCAN single point with band energies (12 atoms, 72 k-points, bands at 84 k-points): 19 s on 16 vCPUs (AMD EPYC).", "r²SCAN single point with band energies, 2 runs (12 atoms, 72 k-points, bands at 4 k-points): 21 to 22 s each on 4 vCPUs (AMD EPYC).", "r²SCAN+SOC single point with band energies, 4 runs (12 atoms, 72 k-points): from 41 s (bands at 30 k-points) to 60 s (bands at 58 k-points) on 16 vCPUs (AMD EPYC), summing to 3.1 min.", "BoltzTraP2, band interpolation and Boltzmann transport (12 atoms, 14 bands, 105 irreducible k-points): 10 s on 4 vCPUs (AMD EPYC).", "BoltzTraP2, band interpolation and search for valleys (12 atoms, 14 bands, 105 irreducible k-points): 8 s on 4 vCPUs (AMD EPYC).", "Together these used 62 vCPU-minutes."]}}